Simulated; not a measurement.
{"formula": "LiYSeS", "space_group": "R3m", "property": "lattice thermal conductivity", "of": {"temperature_K": 300}, "method": {"name": "the phonons' Boltzmann equation with three-phonon, four-phonon and isotope scattering, and wave-like tunnelling between branches, on forces from r²SCAN", "program": "The DFT code, phono3py 4.13 and FourPhonon 1.3, with our own scripts for the force constants", "known_error": "In our tests near 300 K, some in PBEsol, crystals that were too anharmonic for this method or had imaginary modes came out at 0.3 to 4 times the measured value."}, "notes": ["Se and S are ordered here on sites with like surroundings, over which a real sample may mix them at random. The conductivity is the ordered model's. Scattering by disorder is left out, so the disordered alloy's may be several times lower, above all where it mixes unlike masses.", "Wavevectors q are in the reciprocal axes of the conventional cell.", "The remaining notes are on the crystal's structure and ground state.", "The gap in r²SCAN is typically 20 to 30% too narrow, by our tests."], "caution": "Some of these results are doubtful; see the notes after them.", "structure": {"cell": {"a": 3.986, "c": 18.999}, "sites": [["Li", "3a", 0, 0, 0], ["Y", "3a", 0, 0, 0.4957], ["Se", "3a", 0, 0, 0.2512], ["S", "3a", 0, 0, 0.7509]], "relaxed_in": "r²SCAN", "starting_structure": "a calculated one from the Open Quantum Materials Database"}, "values": {"conductivity_W_per_m_K": null}, "ground_state": {"method": "r²SCAN", "program": "dft", "energy_above_hull_meV_per_atom": 6, "magnetic_order": "none"}, "notes_on_the_results": {"notes": ["The conductivity isn't settled, since at 300 K the calculated widths of its phonons are on average 12.1% of their frequencies, and we trust this perturbation theory only up to 8%. Without four-phonon scattering, whose calculated rates are unsure once they are so high, the mean width would be 3.4%. The fitted force constants give no imaginary phonon.", "The solution itself came to 1.73 W/(m K), as a mean over directions. That and the figures below may be far off, and count as no values. In our tests, crystals that were too anharmonic mostly came out at 0.4 to 0.9 times their measured conductivities, but CuI at 4 times. The force constants were fitted to the forces in 150 randomly displaced supercells, with Born charges found by perturbation theory with r²SCAN.", "By direction, the solution came to 2.16 W/(m K) in the plane of a and b, and 0.89 along c.", "The heat capacity is 1.79 MJ/(m³ K). In displacements as large as classical thermal motion's, the cubic forces are 20% of the harmonic ones. The strongest bonds set that figure, which says little of a loosely held atom. Over all the modes, most of which carry little heat, the phonons' widths are on average 12.1% of their frequencies, and would be 3.4% without four-phonon scattering. Four-phonon collisions make 25% of the scattering of those that carry the heat.", "Half of the heat is carried by phonons below 69 cm⁻¹, and nine tenths below 174, in a spectrum that reaches 335. Half is carried by free paths of over 6.9 nm, in modes that hold 2.6% of the heat capacity. Half is carried by phonons that are faster than 2.5 km/s, and half by those that live longer than 2.6 ps. These medians follow whichever modes still carry the heat, so more scattering can raise them. Those figures are of the mean over directions. In the worst one, half of the heat is carried by modes that hold 0.40% of the heat capacity, and the carriers' velocities have a median component that way of 1.7 km/s, and their lifetimes a median of 4.7 ps. In the best, those are 1.7%, 2.1 km/s and 2.4 ps.", "By frequency, in steps of 50 cm⁻¹ from zero, the shares of the heat are 31, 45, 13, 1, 3 and 6%. By branch, counted from the lowest at each wavevector, the first 6 carry 13, 42, 33, 1, 0 and 0%, and the other 6 together 10%.", "These are the 8 modes with the largest shares of the heat on this mesh of 3,249 wavevectors, each with its number of equivalent wavevectors, its frequency, speed and lifetime, and their joint share: branch 3 at q = (1/19, 0, 0), ×6, 27 cm⁻¹, 5.2 km/s, 14 ps, 3.5%; branch 2 at q = (1/19, 0, 0), ×6, 15 cm⁻¹, 3.0 km/s, 28 ps, 2.4%; branch 2 at q = (1/19, 0, 1/3), ×6, 22 cm⁻¹, 2.8 km/s, 26 ps, 1.9%; branch 2 at q = (1/19, 1/19, 2/3), ×12, 41 cm⁻¹, 2.5 km/s, 17 ps, 1.4%; branch 2 at q = (1/19, 1/19, 0), ×6, 28 cm⁻¹, 3.1 km/s, 20 ps, 1.4%; branch 2 at q = (0, 1/19, 1/3), ×6, 22 cm⁻¹, 2.9 km/s, 16 ps, 1.3%; branch 2 at q = (2/19, 0, 1/3), ×6, 35 cm⁻¹, 2.8 km/s, 22 ps, 1.2%; branch 2 at q = (2/19, 1/19, 0), ×12, 41 cm⁻¹, 2.9 km/s, 10 ps, 1.1%. The modes nearest Γ also stand for the longer waves that the mesh misses, so their shares, and those of the lowest frequencies, depend on the mesh. The four-phonon rates are sampled at random, so the lifetime and share of a mode that is scattered mostly that way can be far off.", "It would be 36% higher without four-phonon scattering, the same with one isotope of each element, and the same by relaxation times, which treat every collision as resisting the flow. Tunnelling between modes gives 12% of it, or 0.21 W/(m K), which is left out of the shares of the heat above. Our own correction for the longest sound waves, which phono3py's mesh samples poorly, gives 5% of the conductivity. In grains of 100 nm, whose walls scatter every phonon, it is 1.54 W/(m K), or 89% as much. That includes 0.21 W/(m K) of tunnelling, which was calculated again with the walls' scattering added to the modes' widths. Of the heat in those grains, tunnelling aside, half is carried below 74 cm⁻¹ and nine tenths below 218, and the lowest three branches carry 87%. With tunnelling, the conductivity within such a grain is 1.92 W/(m K) along a, 1.92 along b and 0.77 along c. Tunnelling isn't calculated again for the mean values without four-phonon scattering and with one isotope of each element, but is held at 0.21 W/(m K).", "By the fitted force constants, the lowest optical mode at Γ is 131 cm⁻¹, moving the atoms mostly perpendicular to c, with 36% of its kinetic energy on Li, 31% on Y and 29% on Se; and the lowest mode of the waves that double the cell, at q = (0, 0, 3/2), is 37 cm⁻¹, moving the atoms mostly perpendicular to c, with 47% of its kinetic energy on Y, 38% on Se and 14% on S. Under 40 cm⁻¹ the fit can be off by tens of cm⁻¹, and can hide a weak instability. A mode can be low because its atoms are heavy, so these shares needn't show which atom is held most loosely.", "At 300 K its phonons are strongly damped. Heat then also shifts their frequencies, which is left out, and can change the value by a third or more.", "A separate calculation of its harmonic spectrum, by frozen waves, found no imaginary mode at its own wavevectors."]}, "run_times": {"this_property": ["Drawing of randomly displaced supercells: 1 s on 4 vCPUs (AMD EPYC).", "r²SCAN single point, 14 runs: from 5 s (28 atoms, 18 k-points) to 28 s (32 atoms, 24 k-points) on 16 vCPUs, summing to 3.0 min.", "r²SCAN single point, 140 runs: from 9 s (16 atoms, 16 k-points) to 46 s (24 atoms, 18 k-points) on 4 vCPUs (Intel Xeon), summing to 47 min.", "r²SCAN DFPT permittivity and Born charges with their ground state (4 atoms, 108 k-points, further k-points of its own for the field's response): 25 s on 4 vCPUs (Intel Xeon).", "phono3py and FourPhonon, phonon Boltzmann transport with three-phonon scattering and randomly sampled four-phonon processes, after a fit of force constants to given forces (4 atoms, 3,249 three-phonon q-points): 2.5 min on 16 vCPUs (AMD EPYC).", "Together these used 4.7 vCPU-hours."]}}